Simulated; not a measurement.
{"formula": "NH6AsO4", "space_group": "I-42d", "property": "second-order optical susceptibility", "method": {"name": "r²SCAN perturbation theory to third order, for the electrons at low frequency with the ions held", "program": "The DFT code, with our own scripts for the figures over directions", "known_error": "In our tests on 17 crystals with gaps over 1.5 eV in r²SCAN, a main entry was typically 15% from the one measured with infrared light and at worst 3 times it, in NaNO₂, and small entries were far rougher."}, "notes": ["The response has local fields but no excitons, and keeps r²SCAN's own gap, which is about 5.1 eV on its k-mesh, though a mesh can miss the band edges.", "d is half of χ⁽²⁾, in Voigt's notation with x, y and z along a, b and c. Symmetry, and Kleinman's at low frequency, gives the entries that aren't listed, and all change sign in the inverted crystal.", "A powder's d is Kurtz and Perry's root mean square over orientations, which ignores phase matching. The largest d is a size, without its sign.", "Miller's ratio is the powder's d over the cube of the mean linear susceptibility.", "The groups that contain hydrogen are held in one orientation here. In a real crystal such groups often turn or are disordered, which can average their share of the effect away.", "A direction in square brackets is a lattice vector's.", "The remaining notes are on the crystal's structure and ground state.", "The gap in r²SCAN is typically 20 to 30% too narrow, by our tests."], "caution": "Some of these results are doubtful; see the notes after them.", "values": {"powder_d_pm_per_V": 0.59, "largest_d_with_pump_and_harmonic_polarised_alike_pm_per_V": 0.81, "light_polarised_for_that_d": "along [111]", "d_pm_per_V": {"d14": 0.7}, "refractive_indices_for_light_polarised": {"across c": 1.599, "along c": 1.511}, "miller_ratio_pm_per_V": 0.188}, "measured": ["Measured: refractive index 1.5766 (at 589 nm, in the basal plane, 298 K).", "Measured: refractive index 1.518 (at 656.3 nm, along c).", "Measured: refractive index 1.58 (single crystal, at 550 nm, in the basal plane).", "Measured: refractive index 1.522 (tetragonal, at 589 nm, along c, 298 K).", "Measured: refractive index 1.522 (at 589.3 nm, along c)."], "structure": {"cell": {"a": 7.583, "c": 7.798}, "sites": [["N", "4a", 0, 0, 0], ["H", "8d", 0.3451, 0.25, 0.125], ["H", "16e", 0.0194, 0.6104, 0.3245], ["As", "4b", 0, 0, 0.5], ["O", "16e", 0.0916, 0.6604, 0.8718]], "relaxed_in": "r²SCAN", "starting_structure": "a calculated one from the Materials Project"}, "ground_state": {"method": "r²SCAN", "program": "dft", "energy_above_hull_meV_per_atom": 34, "magnetic_order": "none"}, "notes_on_the_results": {"notes": ["A vibration at Γ is imaginary, at 714i cm⁻¹, so in r²SCAN the crystal would distort, unless zero-point motion or heat holds it. The values are for the structure as it stands.", "The remaining notes are on the crystal's structure and ground state.", "Learned potentials relaxed some other structures of this formula and put them higher, and DFT didn't calculate them, so one may still be lower."]}, "run_times": {"this_property": ["r²SCAN DFPT Raman tensors and χ⁽²⁾ with their ground state (24 atoms, 3×3×3 k-mesh, further k-points of its own for the field's response): 22 s on 16 vCPUs (AMD EPYC)."]}}